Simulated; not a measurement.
{"formula": "Hf3TiN4", "space_group": "R-3m", "property": "surface energy and work function", "of": {"face": "(0 1 -1 8)", "termination": "Hf3TiN4, with Hf3TiN4 at 2.23 Å beneath it as cut"}, "method": {"name": "r²SCAN on a slab", "program": "dft", "known_error": "In our r²SCAN tests, work functions were 0.2 eV too low on average and up to 0.7 (37 faces of 16 crystals), and five elements' mean surface energies within 21% of measurement; compounds' are untested."}, "notes": ["The surface stress is rough: in our test on one face of a metal, it went from 0.8 to 1.9 N/m with the mesh and the thickness.", "The cut breaks 25.1 Hf–Hf (3.16 to 3.22 Å), 15.1 Hf–N (2.22 to 2.26 Å), 10.0 Hf–Ti (3.08 Å), 5.0 Ti–N (2.19 Å) and 5.0 Ti–Ti (3.16 Å) bonds per nm², for the two new faces together.", "The slab is bare and stoichiometric. A learned potential (PET-OMat) chose its cut and starting positions, from which r²SCAN relaxed it. A reconstruction may have been missed, and no other thickness was tried.", "The values leave out spin–orbit coupling."], "structure": {"cell": {"a": 3.161, "c": 30.784}, "sites": [["Hf", "3a", 0, 0, 0], ["Hf", "6c", 0, 0, 0.2471], ["Ti", "3b", 0, 0, 0.5], ["N", "6c", 0, 0, 0.1274], ["N", "6c", 0, 0, 0.3764]], "relaxed_in": "r²SCAN", "starting_structure": "a calculated one from the Alexandria database", "slab": {"atoms": 40, "thickness_A": 11.2, "surface_cell": {"a": 3.16, "b": 12.59, "gamma": 90.0}}}, "values": {"surface_energy_J_per_m2": 1.59, "work_function_eV": 2.23, "tensile_surface_stress_averaged_over_directions_N_per_m": 4.6, "outer_atoms_move_out_from_slab_middle_A": {"Hf": -0.09, "N": {"least": 0.01, "greatest": 0.13}, "Ti": -0.22}}, "ground_state": {"method": "r²SCAN", "program": "dft", "energy_above_hull_meV_per_atom": 43, "magnetic_order": "none"}, "run_times": {"this_property": ["The learned potential PET-OMat, first guess at the structure, which DFT may not use (8 atoms): 9 s on 4 vCPUs (AMD EPYC).", "The learned potential PET-OMat, screening and relaxations of candidate slabs, 3 runs (at most 112 atoms): from 26 s (1 face) to 1.9 min (13 faces) on 16 vCPUs, summing to 3.3 min.", "r²SCAN relaxation in a fixed cell (40 atoms, 36 k-points, cell with vacuum, 6 steps): 30 s on 16 vCPUs (AMD EPYC).", "r²SCAN single point (40 atoms, 90 k-points, cell with vacuum): 4 s on one H100 GPU.", "r²SCAN single point (8 atoms, 2,700 k-points): 1.9 min on 4 vCPUs (Intel Xeon Platinum 8488C).", "r²SCAN relaxation in a fixed cell, 4 runs (32 atoms, cell with vacuum): from 52 s (84 k-points, 6 steps) to 2.1 min (48 k-points, 8 steps) on 16 vCPUs (AMD EPYC), summing to 5.7 min.", "r²SCAN single point, 6 runs: from 41 s (8 atoms, 2,592 k-points) to 2.5 min (32 atoms, 108 k-points, cell with vacuum) on 16 vCPUs (AMD EPYC), summing to 7.8 min.", "Together these used 4.7 vCPU-hours and 4 s of an H100.", "These runs were for 5 cuts of its faces together."]}}